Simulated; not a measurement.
{"formula": "Rb2PdPt2S4", "space_group": "Fmmm", "property": "band gap", "method": {"name": "HSE06, without phonons or spin–orbit coupling, but for the values that name the coupling", "program": "dft", "known_error": "In our tests on nine compounds of Pd, Pt or Ir without moments, none an oxide, fluoride or chloride, HSE06 missed the measured gap by 0.3 eV on average, either way."}, "notes": ["The change that spin–orbit coupling makes to the gap is from HSE06 made self-consistent with it.", "Coordinates of k are in the reciprocal axes of the conventional cell."], "values": {"band_gap_eV": 1.82, "gap_type": "direct", "valence_top_at": "zone-boundary point k = (0, 1, 1)", "conduction_bottom_at": "zone-boundary point k = (0, 1, 1)", "least_direct_gap_eV": 1.82, "band_gap_with_spin_orbit_eV": 1.77, "least_direct_gap_with_spin_orbit_eV": 1.77}, "structure": {"cell": {"a": 6.429, "b": 10.533, "c": 12.975}, "sites": [["Rb", "8i", 0, 0, 0.3444], ["Pd", "4a", 0, 0, 0], ["Pt", "8e", 0.25, 0.25, 0], ["S", "16m", 0, 0.1723, 0.1163]], "relaxed_in": "r²SCAN+rVV10", "starting_structure": "a calculated one from the Open Quantum Materials Database"}, "ground_state": {"method": "r²SCAN+rVV10", "program": "dft", "energy_above_hull_meV_per_atom": 5, "band_gap_eV": 1.0, "band_gap_with_spin_orbit_eV": 0.95, "magnetic_order": "none"}, "run_times": {"this_property": ["HSE06 single point with band energies, 2 runs (9 atoms): 12 s (3×3×3 k-mesh, bands at 1 k-point) and 31 s (105 k-points, bands at 5 k-points) on 16 vCPUs (Intel Xeon).", "HSE06+SOC single point with band energies (9 atoms, 3×3×3 k-mesh, bands at 1 k-point): 41 s on 16 vCPUs (Intel Xeon).", "Together these used 22 vCPU-minutes."]}}